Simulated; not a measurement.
{"formula": "Sr2YFe2AlO7", "space_group": "Ima2", "property": "infrared spectrum", "method": {"name": "r²SCAN+U (U = 2.5 eV on Fe), from the harmonic vibrations at Γ and the Born charges, with those charges from Berry phases, and with the electronic permittivity in HSE06", "program": "dft", "known_error": "In our tests of r²SCAN on 200 measured infrared and Raman lines of 41 crystals, half of the frequencies were within 1.6% and nine in ten within 7%, soft ones worst, but no intensity was compared with a measurement; none of those tests was on a magnet."}, "notes": ["In our tests HSE06's electronic permittivity was 5% below the measured one in MnO, and 7 to 25% below PBEsol+U's in four oxides.", "By symmetry, the optical modes are 18A2, seen in Raman spectra alone; and 19A1 + 18B1 + 20B2, seen in both Raman and infrared spectra.", "Only a few kinds of bond are examined in naming a mode's motion, so it may also stretch others.", "The lines are at their harmonic, transverse frequencies. Stability away from Γ wasn't calculated. Intensities are areas, averaged over directions and for a mole of the formula as it's written. A relative one has the largest as 100, and is null where symmetry forbids the line. Brackets give the direction of the field that is absorbed. Only the main shares of the kinetic energy are given.", "The remaining notes are on the crystal's structure and ground state.", "In our tests on oxides, the gap in r²SCAN with a U missed measured ones by 0.5 eV on average, and was about as often too wide as too narrow.", "r²SCAN+U can choose the wrong magnetic order, or give one to a crystal that really has none."], "caution": "Some of these results are doubtful; see the notes after them.", "values": {"infrared_active_lines": 57, "strongest_line_cm-1": 819, "its_intensity_km_per_mol": 1016, "total_intensity_km_per_mol": 8968, "highest_polar_longitudinal_frequency_cm-1": 875, "lines": [{"frequency_cm-1": 18, "symmetry": "B2 (∥ b)", "relative_intensity": 4, "raman_active": true, "kinetic_energy": "Y 45%, Sr 26%, O 22%"}, {"frequency_cm-1": 24, "symmetry": "B1 (∥ a)", "relative_intensity": 0, "raman_active": true, "kinetic_energy": "Y 30%, O 29%, Sr 22%"}, {"frequency_cm-1": 59, "symmetry": "A2", "relative_intensity": null, "raman_active": true, "kinetic_energy": "Sr 34%, O 25%, Fe 22%"}, {"frequency_cm-1": 61, "symmetry": "A1 (∥ c)", "relative_intensity": 0, "raman_active": true, "kinetic_energy": "Y 36%, Sr 32%, O 22%"}, {"frequency_cm-1": 85, "symmetry": "B1 (∥ a)", "relative_intensity": 0, "raman_active": true, "kinetic_energy": "Sr 66%, Y 17%"}, {"frequency_cm-1": 97, "symmetry": "A2", "relative_intensity": null, "raman_active": true, "kinetic_energy": "Sr 60%, Y 16%"}, {"frequency_cm-1": 105, "symmetry": "B2 (∥ b)", "relative_intensity": 0, "raman_active": true, "kinetic_energy": "Sr 53%, Y 37%"}, {"frequency_cm-1": 107, "symmetry": "A1 (∥ c)", "relative_intensity": 0, "raman_active": true, "kinetic_energy": "Sr 50%, O 27%"}, {"frequency_cm-1": 116, "symmetry": "A2", "relative_intensity": null, "raman_active": true, "kinetic_energy": "Sr 73%"}, {"frequency_cm-1": 118, "symmetry": "B2 (∥ b)", "relative_intensity": 2, "raman_active": true, "kinetic_energy": "Sr 79%"}, {"frequency_cm-1": 133, "symmetry": "B1 (∥ a)", "relative_intensity": 2, "raman_active": true, "kinetic_energy": "O 49%, Y 26%"}, {"frequency_cm-1": 135, "symmetry": "A1 (∥ c)", "relative_intensity": 29, "raman_active": true, "kinetic_energy": "O 41%, Sr 36%"}, {"frequency_cm-1": 136, "symmetry": "A2", "relative_intensity": null, "raman_active": true, "kinetic_energy": "Sr 73%, Y 19%"}, {"frequency_cm-1": 142, "symmetry": "A1 (∥ c)", "relative_intensity": 0, "raman_active": true, "kinetic_energy": "Fe 61%, O 25%"}, {"frequency_cm-1": 145, "symmetry": "A2", "relative_intensity": null, "raman_active": true, "kinetic_energy": "Fe 78%"}, {"frequency_cm-1": 149, "symmetry": "B2 (∥ b)", "relative_intensity": 15, "raman_active": true, "kinetic_energy": "Fe 52%, O 26%, Sr 17%"}, {"frequency_cm-1": 152, "symmetry": "B1 (∥ a)", "relative_intensity": 0, "raman_active": true, "kinetic_energy": "Sr 73%"}, {"frequency_cm-1": 153, "symmetry": "A1 (∥ c)", "relative_intensity": 2, "raman_active": true, "kinetic_energy": "Sr 40%, Fe 36%, O 22%"}, {"frequency_cm-1": 154, "symmetry": "B1 (∥ a)", "relative_intensity": 2, "raman_active": true, "kinetic_energy": "Fe 46%, Sr 32%, O 16%"}, {"frequency_cm-1": 165, "symmetry": "B2 (∥ b)", "relative_intensity": 0, "raman_active": true, "kinetic_energy": "Fe 73%"}, {"frequency_cm-1": 169, "symmetry": "A2", "relative_intensity": null, "raman_active": true, "kinetic_energy": "Fe 57%, O 21%"}, {"frequency_cm-1": 169, "symmetry": "B1 (∥ a)", "relative_intensity": 0, "raman_active": true, "kinetic_energy": "Fe 55%, Sr 19%"}, {"frequency_cm-1": 173, "symmetry": "A1 (∥ c)", "relative_intensity": 43, "raman_active": true, "kinetic_energy": "O 40%, Sr 29%, Fe 22%"}, {"frequency_cm-1": 180, "symmetry": "A2", "relative_intensity": null, "raman_active": true, "kinetic_energy": "O 66%, Sr 18%"}, {"frequency_cm-1": 189, "symmetry": "B2 (∥ b)", "relative_intensity": 6, "raman_active": true, "kinetic_energy": "Sr 48%, Y 36%"}, {"frequency_cm-1": 194, "symmetry": "B1 (∥ a)", "relative_intensity": 16, "raman_active": true, "kinetic_energy": "O 81%"}, {"frequency_cm-1": 211, "symmetry": "A1 (∥ c)", "relative_intensity": 0, "raman_active": true, "kinetic_energy": "O 62%, Sr 22%"}, {"frequency_cm-1": 211, "symmetry": "B2 (∥ b)", "relative_intensity": 39, "raman_active": true, "kinetic_energy": "O 39%, Sr 32%, Al 21%"}, {"frequency_cm-1": 218, "symmetry": "B1 (∥ a)", "relative_intensity": 55, "raman_active": true, "kinetic_energy": "O 54%, Sr 22%, Al 18%"}, {"frequency_cm-1": 222, "symmetry": "A2", "relative_intensity": null, "raman_active": true, "kinetic_energy": "O 75%, Sr 15%"}, {"frequency_cm-1": 232, "symmetry": "B2 (∥ b)", "relative_intensity": 5, "raman_active": true, "kinetic_energy": "O 60%, Fe 21%, Y 15%"}, {"frequency_cm-1": 233, "symmetry": "A1 (∥ c)", "relative_intensity": 19, "raman_active": true, "kinetic_energy": "Fe 42%, O 38%"}, {"frequency_cm-1": 240, "symmetry": "A1 (∥ c)", "relative_intensity": 0, "raman_active": true, "kinetic_energy": "O 71%, Sr 18%"}, {"frequency_cm-1": 241, "symmetry": "B1 (∥ a)", "relative_intensity": 10, "raman_active": true, "kinetic_energy": "O 66%, Y 15%"}, {"frequency_cm-1": 249, "symmetry": "B2 (∥ b)", "relative_intensity": 20, "raman_active": true, "kinetic_energy": "O 72%"}, {"frequency_cm-1": 249, "symmetry": "A2", "relative_intensity": null, "raman_active": true, "kinetic_energy": "O 88%"}, {"frequency_cm-1": 264, "symmetry": "B2 (∥ b)", "relative_intensity": 8, "raman_active": true, "kinetic_energy": "Fe 69%, O 24%"}, {"frequency_cm-1": 266, "symmetry": "A2", "relative_intensity": null, "raman_active": true, "kinetic_energy": "O 49%, Fe 46%"}, {"frequency_cm-1": 266, "symmetry": "B1 (∥ a)", "relative_intensity": 13, "raman_active": true, "kinetic_energy": "O 75%, Fe 18%"}, {"frequency_cm-1": 274, "symmetry": "A1 (∥ c)", "relative_intensity": 0, "raman_active": true, "kinetic_energy": "Fe 59%, O 29%"}, {"frequency_cm-1": 285, "symmetry": "B1 (∥ a)", "relative_intensity": 0, "raman_active": true, "kinetic_energy": "O 60%, Fe 38%"}, {"frequency_cm-1": 295, "symmetry": "B1 (∥ a)", "relative_intensity": 2, "raman_active": true, "kinetic_energy": "O 55%, Fe 25%, Y 17%"}, {"frequency_cm-1": 316, "symmetry": "A2", "relative_intensity": null, "raman_active": true, "kinetic_energy": "O 77%, Fe 19%"}, {"frequency_cm-1": 318, "symmetry": "A1 (∥ c)", "relative_intensity": 2, "raman_active": true, "kinetic_energy": "O 77%, Al 18%"}, {"frequency_cm-1": 324, "symmetry": "B2 (∥ b)", "relative_intensity": 7, "raman_active": true, "kinetic_energy": "O 85%"}, {"frequency_cm-1": 329, "symmetry": "B1 (∥ a)", "relative_intensity": 0, "raman_active": true, "kinetic_energy": "O 85%"}, {"frequency_cm-1": 331, "symmetry": "B2 (∥ b)", "relative_intensity": 58, "raman_active": true, "kinetic_energy": "O 78%, Fe 16%"}, {"frequency_cm-1": 335, "symmetry": "A1 (∥ c)", "relative_intensity": 47, "raman_active": true, "kinetic_energy": "O 90%"}, {"frequency_cm-1": 355, "symmetry": "A2", "relative_intensity": null, "raman_active": true, "kinetic_energy": "O 73%"}, {"frequency_cm-1": 359, "symmetry": "B2 (∥ b)", "relative_intensity": 44, "raman_active": true, "kinetic_energy": "O 87%"}, {"frequency_cm-1": 362, "symmetry": "A1 (∥ c)", "relative_intensity": 51, "raman_active": true, "kinetic_energy": "O 88%"}, {"frequency_cm-1": 371, "symmetry": "A2", "relative_intensity": null, "raman_active": true, "kinetic_energy": "O 70%"}, {"frequency_cm-1": 374, "symmetry": "B1 (∥ a)", "relative_intensity": 5, "raman_active": true, "kinetic_energy": "O 82%"}, {"frequency_cm-1": 379, "symmetry": "A2", "relative_intensity": null, "raman_active": true, "kinetic_energy": "O 72%, Al 23%"}, {"frequency_cm-1": 411, "symmetry": "A1 (∥ c)", "relative_intensity": 16, "raman_active": true, "kinetic_energy": "O 69%, Al 30%"}, {"frequency_cm-1": 421, "symmetry": "B1 (∥ a)", "relative_intensity": 46, "raman_active": true, "kinetic_energy": "O 73%"}, {"frequency_cm-1": 422, "symmetry": "B2 (∥ b)", "relative_intensity": 2, "raman_active": true, "kinetic_energy": "O 95%"}, {"frequency_cm-1": 443, "symmetry": "B2 (∥ b)", "relative_intensity": 3, "raman_active": true, "kinetic_energy": "O 77%, Al 22%"}, {"frequency_cm-1": 462, "symmetry": "A1 (∥ c)", "relative_intensity": 0, "raman_active": true, "kinetic_energy": "O 95%"}, {"frequency_cm-1": 476, "symmetry": "A1 (∥ c)", "relative_intensity": 3, "raman_active": true, "kinetic_energy": "Al 57%, O 40%"}, {"frequency_cm-1": 481, "symmetry": "B1 (∥ a)", "relative_intensity": 0, "raman_active": true, "kinetic_energy": "O 88%"}, {"frequency_cm-1": 508, "symmetry": "A2", "relative_intensity": null, "raman_active": true, "kinetic_energy": "O 99%"}, {"frequency_cm-1": 524, "symmetry": "B1 (∥ a)", "relative_intensity": 2, "raman_active": true, "kinetic_energy": "O 83%"}, {"frequency_cm-1": 531, "symmetry": "A1 (∥ c)", "relative_intensity": 67, "raman_active": true, "kinetic_energy": "O 86%"}, {"frequency_cm-1": 554, "symmetry": "B2 (∥ b)", "relative_intensity": 50, "raman_active": true, "kinetic_energy": "O 67%, Al 25%"}, {"frequency_cm-1": 557, "symmetry": "A2", "relative_intensity": null, "raman_active": true, "kinetic_energy": "O 90%"}, {"frequency_cm-1": 559, "symmetry": "B2 (∥ b)", "relative_intensity": 2, "raman_active": true, "kinetic_energy": "Al 58%, O 38%"}, {"frequency_cm-1": 612, "symmetry": "B2 (∥ b)", "relative_intensity": 0, "raman_active": true, "kinetic_energy": "O 99%"}, {"frequency_cm-1": 640, "symmetry": "A2", "relative_intensity": null, "raman_active": true, "kinetic_energy": "O 98%"}, {"frequency_cm-1": 709, "symmetry": "B2 (∥ b)", "relative_intensity": 30, "raman_active": true, "kinetic_energy": "O 81%, Al 19%", "motion": "stretches Al–O"}, {"frequency_cm-1": 753, "symmetry": "A1 (∥ c)", "relative_intensity": 15, "raman_active": true, "kinetic_energy": "O 79%, Al 21%", "motion": "stretches Al–O"}, {"frequency_cm-1": 766, "symmetry": "A1 (∥ c)", "relative_intensity": 23, "raman_active": true, "kinetic_energy": "O 76%, Al 24%", "motion": "stretches Al–O"}, {"frequency_cm-1": 789, "symmetry": "A2", "relative_intensity": null, "raman_active": true, "kinetic_energy": "O 56%, Al 44%", "motion": "stretches Al–O"}, {"frequency_cm-1": 807, "symmetry": "B2 (∥ b)", "relative_intensity": 14, "raman_active": true, "kinetic_energy": "O 90%", "motion": "stretches Al–O"}, {"frequency_cm-1": 819, "symmetry": "B1 (∥ a)", "relative_intensity": 100, "raman_active": true, "kinetic_energy": "O 54%, Al 45%", "motion": "stretches Al–O"}]}, "structure": {"cell": {"a": 21.856, "b": 5.763, "c": 5.529}, "sites": [["Sr", "8c", 0.1558, 0.0207, 0], ["Y", "4a", 0, 0, 0.0243], ["Fe", "8c", 0.0812, 0.5049, 1.0072], ["Al", "4b", 0.25, 0.5719, 0.0086], ["O", "4b", 0.25, 0.6803, 0.3119], ["O", "8c", 0.063, 0.2017, 0.7775], ["O", "8c", 0.0724, 0.7037, 0.7208], ["O", "8c", 0.1806, 0.0693, 0.4604]], "relaxed_in": "r²SCAN+U (U = 2.5 eV on Fe)", "starting_structure": "a calculated one from the Materials Project"}, "ground_state": {"method": "r²SCAN+U", "program": "dft", "energy_above_hull_meV_per_atom": 62, "magnetic_order": "antiferromagnetic"}, "notes_on_the_results": {"notes": ["The Born charges, as means over directions and each element's atoms, are 2.56 for Sr, 3.52 for Y, 2.15 for Fe, 2.67 for Al and −2.23 for O. A line's dipole needn't follow from the mean Born charges, since their principal values run from 1.11 to 2.79 for Fe, from 2.27 to 3.32 for Al and from −3.15 to −1.49 for O.", "The polar mode at 18 cm⁻¹ is so soft that a small error in the forces would move it far.", "The lowest vibration at Γ, at 18 cm⁻¹, is too near zero to tell whether the crystal would distort.", "In this method a strain lowers the structure's energy, so it is mechanically unstable, and these values are for it undistorted.", "The remaining notes are on the crystal's structure and ground state.", "The lowest calculated mixture of competing phases rests on the fitted energy of Fe, with which that metal's compounds are usually off by 0.1 eV for each of its atoms, and seldom by over 0.3. Alloys and other metal-rich compounds of Fe are left out in r²SCAN+U, and one of them might lower the mixture."]}, "run_times": {"this_property": ["r²SCAN+U finite-difference Γ-point phonons with their ground state (26 atoms, 48 k-points, spin-polarised): 3.2 h on 16 vCPUs (Intel Xeon).", "r²SCAN+U single point with Berry-phase polarisation, 42 runs (26 atoms, 6×6×6 k-mesh, spin-polarised): 85 s to 6.4 min each on 16 vCPUs, summing to 2.0 h.", "HSE06 single point (26 atoms, 15 k-points, spin-polarised): 6.9 min on 16 vCPUs (Intel Xeon).", "HSE06 DFPT permittivity and Born charges with their ground state (26 atoms, 15 k-points, spin-polarised): 45 min on 32 vCPUs (Intel Xeon).", "Together these used 109 vCPU-hours."]}}